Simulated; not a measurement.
{"formula": "Na3Ti2O2(PO4)2F", "space_group": "Fmm2", "property": "spin–orbit splittings at the band edges", "method": {"name": "r²SCAN with spin–orbit coupling", "program": "dft", "known_error": "In our tests on 11 semiconductors with no atom heavier than tellurium, r²SCAN's split-off energies were typically 5% under the measured ones (in Carrier and Wei, arXiv:cond-mat/0403409), while its gaps are usually too narrow, and its spin splittings have had only one test against measurement (Sakano et al., arXiv:1205.3005)."}, "notes": ["The bands, and so the gap, were made self-consistent with spin–orbit coupling, with no atom moved.", "Coordinates of k are in the reciprocal axes of the conventional cell.", "The remaining notes are on the crystal's structure and ground state.", "In a wide-gap oxide of Ti, V, Nb, Ta, Mo or W, the gap in r²SCAN is typically 0 to 15% below the measured edge of absorption, by our tests."], "values": {"r²SCAN_gap_without_the_coupling_eV": 3.83, "r²SCAN_gap_with_the_coupling_eV": 3.82, "valence_top_at": "zone-boundary point k = (0, 1, 0)", "conduction_bottom_at": "zone-boundary point k = (1, 0, 0)", "valence_spin_splitting_meV": 0, "valence_spin_splitting_coefficient_α_eV_Å": "under 0.05", "conduction_spin_splitting_meV": 0, "conduction_spin_splitting_coefficient_α_eV_Å": "under 0.05"}, "structure": {"cell": {"a": 9.065, "b": 10.58, "c": 9.1}, "sites": [["Na", "4a", 0, 0, 0], ["Na", "8d", 0.2148, 0, 0.2601], ["Ti", "8c", 0, 0.1988, 0.7269], ["P", "8b", 0.25, 0.25, 0.4875], ["O", "8c", 0, 0.142, 0.2155], ["O", "16e", 0.1516, 0.1659, 0.8906], ["O", "16e", 0.1586, 0.1601, 0.5843], ["F", "4a", 0, 0, 0.7459]], "relaxed_in": "r²SCAN", "starting_structure": "a calculated one from the Materials Project"}, "ground_state": {"method": "r²SCAN", "program": "dft", "energy_above_hull_meV_per_atom": 5, "magnetic_order": "none"}, "notes_on_the_results": {"notes": ["Without the coupling, neither edge is a threefold level that lies clear of the other bands, so no split-off energy is given.", "Spins at the valence edge: the band's two branches lie within 1 meV of each other. Near the zone-boundary point k = (0, 1, 0) they have no splitting that is linear in k, or one with a coefficient under 0.05 eV Å.", "Spins at the conduction edge: the band's two branches lie within 1 meV of each other. Near the zone-boundary point k = (1, 0, 0) they have no splitting that is linear in k, or one with a coefficient under 0.05 eV Å."]}, "run_times": {"this_property": ["r²SCAN+SOC single point with band energies (18 atoms, 4×4×4 k-mesh, with a search for the band edges over many further k-points): 30 s on 16 vCPUs (AMD EPYC)."]}}